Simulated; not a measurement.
{"formula": "Mg3ZnSe4", "space_group": "P-43m", "property": "surface energy and band edges", "of": {"face": "(1 1 0)", "terminations": ["Mg2Se2, with MgZnSe2 at 2.07 Å beneath it as cut", "MgZnSe2, with Mg2Se2 at 2.07 Å beneath it as cut"]}, "method": {"name": "r²SCAN+rVV10 on a slab, with HSE06 for the band edges that are marked so", "program": "dft", "known_error": "In our tests on ten faces, ionisation energies were on average 0.4 eV off in HSE06 and 0.8 in r²SCAN, and up to 1.1 and 1.7 too low (MgO), and seven faces' affinities 0.3 and 0.4 eV off on average, and up to 0.9 and 1.2; the surface energy is untested."}, "notes": ["The cut breaks 6.2 Mg–Se (2.56 Å) and 2.1 Zn–Se (2.47 Å) bonds per nm², for the two new faces together.", "The slab's two sides differ, so its energy and stress are their means, and any pair of numbers is in the order of the terminations.", "The slab is bare and stoichiometric. A learned potential (PET-OMat) chose its cut and starting positions, from which r²SCAN+rVV10 relaxed it, with its middle held. A reconstruction may have been missed.", "The remaining notes are on the crystal's structure and ground state.", "The gap in r²SCAN+rVV10 is typically 20 to 30% too narrow, by our tests."], "values": {"mean_surface_energy_J_per_m2": 0.61, "ionisation_energy_eV": [6.31, 6.58], "electron_affinity_eV": [3.52, 3.79], "ionisation_energy_hse06_eV": [6.64, 6.89], "electron_affinity_hse06_eV": [3.39, 3.64], "mean_tensile_surface_stress_averaged_over_directions_N_per_m": 0.2, "outer_atoms_move_out_from_slab_middle_A": [{"Se": 0.14, "Mg": -0.41}, {"Mg": -0.4, "Zn": -0.51, "Se": 0.16}]}, "structure": {"cell": {"a": 5.857}, "sites": [["Mg", "3c", 0, 0.5, 0.5], ["Zn", "1a", 0, 0, 0], ["Se", "4e", 0.2434, 0.2434, 0.2434]], "relaxed_in": "r²SCAN+rVV10", "starting_structure": "a calculated one from the Alexandria database", "slab": {"atoms": 40, "thickness_A": 20.7, "surface_cell": {"a": 5.86, "b": 8.28, "gamma": 90.0}}}, "ground_state": {"method": "r²SCAN+rVV10", "program": "dft", "energy_above_hull_meV_per_atom": 31, "magnetic_order": "none"}, "run_times": {"this_property": ["The learned potential PET-OMat, first guess at the structure, which DFT may not use (8 atoms): 7 s on 4 vCPUs (Intel Xeon).", "The learned potential PET-OMat, screening and relaxations of candidate slabs, 4 runs (at most 128 atoms): from 54 s (1 face) to 3.5 min (9 faces) on 16 vCPUs, summing to 6.7 min.", "r²SCAN+rVV10 single point, 14 runs: from 14 s (32 atoms, 16 k-points, cell with vacuum) to 7.1 min (96 atoms, 21 k-points, cell with vacuum) on 16 vCPUs (AMD EPYC), summing to 27 min.", "r²SCAN+rVV10 single point, 9 runs: from 11 s (8 atoms, 162 k-points) to 1.8 min (8 atoms, 1,176 k-points) on 4 vCPUs, summing to 5.5 min.", "r²SCAN+rVV10 relaxation in a fixed cell (24 atoms, 6 k-points, cell with vacuum, 4 steps): 37 s on 4 vCPUs (AMD EPYC 9R45).", "r²SCAN+rVV10 relaxation in a fixed cell, 5 runs (cell with vacuum): from 13 s (24 atoms, 9 k-points, 5 steps) to 2.6 min (64 atoms, 4 k-points, 13 steps) on 16 vCPUs (AMD EPYC), summing to 4.1 min.", "r²SCAN+rVV10 single point with band energies, 3 runs (cell with vacuum): from 27 s (32 atoms, 16 k-points, bands at 20 k-points) to 4.4 min (64 atoms, 6 k-points, bands at 17 k-points) on 16 vCPUs (AMD EPYC), summing to 5.9 min.", "r²SCAN+rVV10 single point with band energies, 2 runs (8 atoms, bands at 1 k-point): 6 s (32 k-points) and 7 s (54 k-points) on 4 vCPUs (AMD EPYC).", "HSE06 single point (8 atoms, 54 k-points): 16 s on 16 vCPUs (AMD EPYC).", "HSE06 single point, 3 runs (cell with vacuum): from 3.6 min (24 atoms, 9 k-points) to 22 min (40 atoms, 4 k-points) on 16 vCPUs (AMD EPYC), summing to 32 min.", "Together these used 21 vCPU-hours.", "These runs were for 6 cuts of its faces together."]}}